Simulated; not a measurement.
{"formula": "Ca3Ga4Ge2", "space_group": "C2/m", "property": "surface energy and work function", "of": {"face": "(2 0 1)", "terminations": ["Ga, with GaGe at 0.16 Å beneath it as cut", "3 Ca, with Ga at 1.91 Å beneath it as cut"]}, "method": {"name": "r²SCAN on a slab", "program": "dft", "known_error": "In our r²SCAN tests, work functions were 0.2 eV too low on average and up to 0.7 (37 faces of 16 crystals), and five elements' mean surface energies within 21% of measurement; compounds' are untested."}, "notes": ["The surface stress is rough: in our test on one face of a metal, it went from 0.8 to 1.9 N/m with the mesh and the thickness.", "The cut breaks 26.2 Ca–Ga (3.10 to 3.47 Å) and 13.1 Ca–Ge (3.17 to 3.44 Å) bonds per nm², for the two new faces together.", "The slab's two sides differ, so its energy and stress are their means, and any pair of numbers is in the order of the terminations.", "The slab is bare and stoichiometric. A learned potential (PET-OMat) chose its cut and starting positions, from which r²SCAN relaxed it, with its middle held. A reconstruction may have been missed, and no other thickness was tried."], "structure": {"cell": {"a": 11.487, "b": 4.191, "c": 8.483, "beta": 98.31}, "sites": [["Ca", "2a", 0, 0, 0], ["Ca", "4i", 0.3284, 0, 0.3366], ["Ga", "4i", 0.0316, 0, 0.3687], ["Ga", "4i", 0.2634, 0, 0.9354], ["Ge", "4i", 0.3802, 0, 0.7142]], "relaxed_in": "r²SCAN", "starting_structure": "a calculated one from the Alexandria database", "slab": {"atoms": 27, "thickness_A": 13.3, "surface_cell": {"a": 4.19, "b": 11.11, "gamma": 100.9}}}, "values": {"mean_surface_energy_J_per_m2": 1.06, "work_function_eV": [4.78, 3.24], "mean_tensile_surface_stress_averaged_over_directions_N_per_m": 0.1, "outer_atoms_move_out_from_slab_middle_A": [{"Ga": -0.21}, {"Ca": -0.11}]}, "ground_state": {"method": "r²SCAN", "program": "dft", "energy_above_hull_meV_per_atom": 4, "magnetic_order": "none"}, "notes_on_the_results": {"notes": ["Another cut of this face gives 1.02 J/m², as the mean of its two sides.", "Another cut of this face gives 1.02 J/m²."]}, "run_times": {"this_property": ["The learned potential PET-OMat, first guess at the structure, which DFT may not use (9 atoms): 12 s on 4 vCPUs (AMD EPYC).", "The learned potential PET-OMat, screening and relaxations of candidate slabs, 3 runs (at most 112 atoms): from 58 s (1 face) to 5.0 min (15 faces) on 16 vCPUs (AMD EPYC), summing to 7.3 min.", "r²SCAN relaxation in a fixed cell, 7 runs (cell with vacuum): from 53 s (18 atoms, 81 k-points, 6 steps) to 5.7 min (54 atoms, 18 k-points, 6 steps) on 16 vCPUs, summing to 18 min.", "r²SCAN single point, 12 runs: from 16 s (18 atoms, 169 k-points, cell with vacuum) to 5.6 min (54 atoms, 39 k-points, cell with vacuum) on 16 vCPUs, summing to 20 min.", "Together these used 12 vCPU-hours.", "These runs were for 7 cuts of its faces together."]}}